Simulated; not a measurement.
{"title": "SiH₄(g) → SiH₃* + H*, at facing atoms of two dimer rows (bare Si and bare Si) on Si(001)-2×1", "sort": "dissociative adsorption", "process": "epitaxy on Si from the vapour, or its doping, pretreatment or contamination", "equation": "SiH₄(g) → SiH₃* + H*", "surface": "Si(001)-2×1: rows of dimers, eight to a cell. It is clean. The site is facing atoms of two dimer rows (Si and Si), which are bare. In the equation, * marks a group on the surface.", "molecules": ["silane"], "series": [{"series": "dissociative adsorption, as the site changes (reaction: SiH₄(g) → SiH₃* + H*; crystal: Si; face: (001)-2×1; cover of the other sites: none)", "what_changes": "the site", "here": "at facing atoms of two dimer rows (bare Si and bare Si)"}, {"series": "dissociative adsorption, as the reaction changes (crystal: Si; face: (001)-2×1; cover of the other sites: none; at facing atoms of two dimer rows (bare Si and bare Si))", "what_changes": "the reaction", "here": "SiH₄(g) → SiH₃* + H*"}], "method": {"slab": "The slab has 7 atomic layers, and was built at the bulk's r²SCAN+rVV10 lattice constants. Its lowest two layers are held, as is the underside's ending of H. The top's reconstruction and cover were chosen, and weren't tested against others. For this record DFT relaxed all but the 64 held atoms of the slab's 144 (Si₁₁₂H₃₂), in a periodic cell of 15.37 by 15.37 Å at 90° (2.36 nm²) that is 25 Å high.", "dft": "Plane-wave PAW DFT in our DFT code, with a cutoff of 510 eV (around which the plane waves fade out), the single k-point (0.25, 0.25), Gaussian smearing of 0.02 eV and a dipole correction. Each gas is one molecule in a box, at the same cutoff. Structures were converged on r²SCAN+rVV10's own forces, to 0.03 eV/Å unless a doubt says otherwise, by our optimiser, in which a learned potential only chooses the next point. Each energy is then a single point with a search for lower electronic states, magnetic ones included. The values in HSE06-D3(BJ), rev-vdW-DF2 and RPBE are such single points on r²SCAN+rVV10's structures, and not those methods' own minima or saddles. RPBE has no dispersion term, so can put a state that dispersion binds, as it does a large adsorbed molecule, far too high. The values on a finer k-mesh are single points on the same structures. VASP 6.6.1 repeated r²SCAN+rVV10's single points, with its own PAW datasets and a cutoff of 600 eV.", "search": "Paths were searched with the potential PET-MAD (PET-MAD-S 1.6, learned from r²SCAN without spin), with D3(BJ) added. From 2 choices of reacting atoms it relaxed 112 poses with the bonds half made, tried to climb from 16 of them to saddles, and drove the bonds from 10 other starts, and found 8 paths, repeats included. One of the lowest paths was then tried in DFT. Each saddle has a negative curvature in DFT, and was followed down on both sides. A lower path, or another reaction altogether, may exist. Any barrier between the gas and the path's start wasn't searched for in DFT.", "zero_point_terms": "They are harmonic, from the vibrations of 13 atoms at and around the reacting bonds, with all the others held. Each is for r²SCAN+rVV10's own states, and needn't suit a method whose value is between others.", "warnings": "The optimiser's points go through the program's interface for dynamics, which can warn of a trajectory's energy whenever the search jumps to an unrelated structure. A real change of electronic state at a given structure shows against its single point, and is then listed as a doubt."}, "known_errors": ["This sort of step missed our check against measurements. Against 3 measured activation energies of hydrides' and HCl's sticking on Si(001) and Ge(001), with zero-point terms added and the lowest of our mechanisms for each, r²SCAN+rVV10 was off by 0.33 eV on average (98% of their mean size), and too low in each. On the same structures the error was 0.26 eV (77%) in HSE06-D3(BJ), 0.21 eV (62%) in rev-vdW-DF2, 0.19 eV (57%) in RPBE. An apparent activation energy of sticking is only a rough measure of the saddle's energy from the gas.", "In 94 random steps of this kind, a second search with two to four times the tries found a path more than 0.1 eV lower, or one with no barrier, in 6, where barriers averaged 1.0 eV. Six slower ones hadn't ended, and neither search can find a mechanism that wasn't among its routes.", "On our structures, mostly of non-metals, VASP's single points repeated 133 of r²SCAN+rVV10's barriers to 0.008 eV on average (1% of their mean size), and 159 reaction energies to 0.012 eV (1%). A finer k-mesh moved such values by under 0.01 eV on average (under 1%), and by 0.17 eV at most.", "Energies are electronic ones, extrapolated to no smearing, with no zero-point, thermal or entropy terms and no spin–orbit coupling. They hold for this slab and coverage, and the slab's size wasn't varied for this case."], "doubts": ["Some of these results are doubtful; see the notes after them."], "reacting_bonds": {"site_and_mechanism": "SiH₃ goes to a surface Si atom and H to the other", "bonds_to_form": ["Si145–Si11", "H146–Si10"], "bonds_to_break": ["Si145–H146"]}, "outcome": "One saddle was found on the path.", "values": [{"quantity": "barrier", "definition": "The energy of the saddle less that of the path's start.", "eV": {"r²SCAN+rVV10": 0.03, "HSE06-D3(BJ)": 0.01, "rev-vdW-DF2": 0.04, "RPBE": 0.12, "r²SCAN+rVV10 on a finer k-mesh": 0.03, "r²SCAN+rVV10 in VASP": 0.03}, "agreement": "The slab's 3 methods with dispersion span 0.03 eV.", "zero_point_term_to_add_eV": {"r²SCAN+rVV10": -0.01}}, {"quantity": "saddle's energy from the gas", "definition": "The energy of the saddle less that of the reactants apart. It's negative where the saddle lies below the gas's level.", "eV": {"r²SCAN+rVV10": -0.4, "HSE06-D3(BJ)": -0.55, "rev-vdW-DF2": -0.34, "RPBE": 0.27, "r²SCAN+rVV10 on a finer k-mesh": -0.4, "r²SCAN+rVV10 in VASP": -0.41}, "agreement": "The slab's 3 methods with dispersion agree on the sign, and span 0.21 eV, or 53% of r²SCAN+rVV10's value. RPBE, without dispersion, has the opposite sign to r²SCAN+rVV10.", "zero_point_term_to_add_eV": {"r²SCAN+rVV10": 0.03}}, {"quantity": "reverse barrier", "definition": "The energy of the saddle less that of the path's end.", "eV": {"r²SCAN+rVV10": 1.67, "HSE06-D3(BJ)": 1.51, "rev-vdW-DF2": 1.3, "RPBE": 1.57, "r²SCAN+rVV10 on a finer k-mesh": 1.67, "r²SCAN+rVV10 in VASP": 1.68}, "agreement": "The slab's 3 methods with dispersion span 0.37 eV, or 22% of r²SCAN+rVV10's value.", "zero_point_term_to_add_eV": {"r²SCAN+rVV10": -0.02}}, {"quantity": "largest rise", "definition": "Each method's own largest rise from one state to a later one, between the reactants and the products, among the states that it calculated. In r²SCAN+rVV10 it's from the path's start to the saddle.", "eV": {"r²SCAN+rVV10": 0.03, "HSE06-D3(BJ)": 0.01, "rev-vdW-DF2": 0.04, "RPBE": 0.27, "r²SCAN+rVV10 on a finer k-mesh": 0.03, "r²SCAN+rVV10 in VASP": 0.03}, "agreement": "The slab's 3 methods with dispersion span 0.03 eV.", "zero_point_term_to_add_eV": {"r²SCAN+rVV10": -0.01}}, {"quantity": "adsorption energy", "definition": "The energy of the path's start less that of the reactants apart. It's negative where the gas binds, before it reacts. Only places near the reacting sites were searched.", "eV": {"r²SCAN+rVV10": -0.43, "HSE06-D3(BJ)": -0.56, "rev-vdW-DF2": -0.39, "RPBE": 0.16, "r²SCAN+rVV10 on a finer k-mesh": -0.43, "r²SCAN+rVV10 in VASP": -0.44}, "agreement": "The slab's 3 methods with dispersion agree on the sign, and span 0.17 eV, or 40% of r²SCAN+rVV10's value. RPBE, without dispersion, has the opposite sign to r²SCAN+rVV10.", "zero_point_term_to_add_eV": {"r²SCAN+rVV10": 0.04}}, {"quantity": "reaction energy", "definition": "The energy of the path's end less that of the reactants apart. It's negative where the step releases energy. The product is the minimum in which this path ends, relaxed again from a start with unpaired spins, and may not be the lowest.", "eV": {"r²SCAN+rVV10": -2.07, "HSE06-D3(BJ)": -2.06, "rev-vdW-DF2": -1.64, "RPBE": -1.29, "r²SCAN+rVV10 on a finer k-mesh": -2.08, "r²SCAN+rVV10 in VASP": -2.09}, "agreement": "The slab's 3 methods with dispersion agree on the sign, and span 0.43 eV, or 21% of r²SCAN+rVV10's value. RPBE, without dispersion, has the same sign as r²SCAN+rVV10.", "zero_point_term_to_add_eV": {"r²SCAN+rVV10": 0.06}}], "rate_constants": {"about": "log₁₀ of rates in s⁻¹ over one saddle at one site, by harmonic transition-state theory. Each takes its method's energies, and r²SCAN+rVV10's quantum vibrations of the atoms that the zero-point terms cover, with those under 50 cm⁻¹ raised to that. The spread is that of the methods with dispersion. It isn't the whole error, since tunnelling, other paths, anharmonic motion and the other atoms' entropy are left out. None is given where a barrier is too low for the theory, or from a molecule that the method binds by under 3kT. They haven't been checked against measurements, and aren't rates of growth or etching.", "tables": [{"of": "From the gas over the saddle. It's for a free site and an ideal gas at 1 Torr, and holds while adsorbed molecules mostly desorb again. None is given where they would mostly fill the site.", "rates": [{"celsius": 400, "log10_per_second": {"r²SCAN+rVV10": null, "HSE06-D3(BJ)": null, "rev-vdW-DF2": 4.5, "RPBE": -0.1}}, {"celsius": 600, "log10_per_second": {"r²SCAN+rVV10": 4.5, "HSE06-D3(BJ)": null, "rev-vdW-DF2": 4.1, "RPBE": 0.6}}, {"celsius": 800, "log10_per_second": {"r²SCAN+rVV10": 4.2, "HSE06-D3(BJ)": null, "rev-vdW-DF2": 3.9, "RPBE": 1.0}}, {"celsius": 1000, "log10_per_second": {"r²SCAN+rVV10": 4.0, "HSE06-D3(BJ)": 4.6, "rev-vdW-DF2": 3.8, "RPBE": 1.3}, "spread_in_decades": 0.8}]}, {"of": "From the path's start over the saddle. The molecule can desorb instead, so this doesn't rank gases by how readily they react.", "rates": [{"celsius": 400, "log10_per_second": {"r²SCAN+rVV10": null, "HSE06-D3(BJ)": null, "rev-vdW-DF2": 11.6, "RPBE": null}}, {"celsius": 600, "log10_per_second": {"r²SCAN+rVV10": null, "HSE06-D3(BJ)": null, "rev-vdW-DF2": 11.7, "RPBE": null}}, {"celsius": 800, "log10_per_second": {"r²SCAN+rVV10": null, "HSE06-D3(BJ)": null, "rev-vdW-DF2": 11.7, "RPBE": null}}, {"celsius": 1000, "log10_per_second": {"r²SCAN+rVV10": null, "HSE06-D3(BJ)": null, "rev-vdW-DF2": 11.7, "RPBE": null}}]}, {"of": "Backwards from the path's end over the saddle.", "rates": [{"celsius": 400, "log10_per_second": {"r²SCAN+rVV10": -0.3, "HSE06-D3(BJ)": 0.9, "rev-vdW-DF2": 2.5, "RPBE": 0.5}, "spread_in_decades": 2.8}, {"celsius": 600, "log10_per_second": {"r²SCAN+rVV10": 2.6, "HSE06-D3(BJ)": 3.5, "rev-vdW-DF2": 4.7, "RPBE": 3.2}, "spread_in_decades": 2.1}, {"celsius": 800, "log10_per_second": {"r²SCAN+rVV10": 4.4, "HSE06-D3(BJ)": 5.1, "rev-vdW-DF2": 6.1, "RPBE": 4.8}, "spread_in_decades": 1.7}, {"celsius": 1000, "log10_per_second": {"r²SCAN+rVV10": 5.6, "HSE06-D3(BJ)": 6.2, "rev-vdW-DF2": 7.1, "RPBE": 6.0}, "spread_in_decades": 1.5}]}]}, "notes": ["In the potential, 4 of the 8 paths that were found reached the product with no saddle.", "HSE06-D3(BJ)'s values are less sure, since the program warned of the surface before the step, the path's start, the saddle and the path's end (dispersion reference change)."], "states": {"about": "All of these are r²SCAN+rVV10's, unless a key names another method. An atom's number is its place in the cell, and a bonded neighbour is any atom within about 1.3 times the sum of the covalent radii, which at a saddle can be a mere contact. Energies count from the surface before the step, with any arriving gas far away. An imaginary wavenumber is from DFT's curvature along a direction that the optimiser's model gave, so its size is a lower limit. Stiff vibrations are the harmonic ones above 1300 cm⁻¹, of the atoms around the reacting bonds alone. Bader's charges are left out where their basins were doubtful, and on a slab with covalent bonds between like atoms, where their signs can mislead. Löwdin's are on another scale, and are too positive by the electrons that their orbitals miss, as their mean shows. Atoms' moments are Hirshfeld's. A slab's gap and edges are those of the whole thin slab at its k-points, surface states and underside included, so they aren't the material's own. Those points omit Γ, so they can overstate even the slab's gap, and serve only to compare states. Where a molecule has no bound empty level, its LUMO is a state of its box. The dipole is the whole cell's, and is positive where its positive end is on top.", "in_order": [{"state": "the surface before the step", "is": "a minimum", "bonded_neighbours_Å": {"Si10": "Si22 2.33, Si26 2.33, Si9 2.34", "Si11": "Si12 2.34, Si23 2.39, Si27 2.39"}, "loewdin_charges_e": {"Si10": 0.24, "Si11": -0.12, "mean of all atoms": 0.04}, "gap_eV": {"r²SCAN+rVV10": 0.58, "HSE06-D3(BJ)": 0.96}, "band_edges_from_the_vacuum_eV": {"r²SCAN+rVV10": {"highest_filled": -5.34, "lowest_empty": -4.76}, "HSE06-D3(BJ)": {"highest_filled": -5.51, "lowest_empty": -4.55}}, "dipole_e_Å": -0.33}, {"state": "the arriving gas", "is": "a molecule of SiH₄", "lengths_Å": {"Si145–H146": 1.48}, "stiff_vibrations_per_cm": [2237, 2242, 2243, 2244], "bonded_neighbours_Å": {"Si145": "H148 1.48, H147 1.48, H146 1.48, H149 1.48", "H146": "Si145 1.48"}, "loewdin_charges_e": {"Si145": 0.56, "H146": -0.08, "mean of all atoms": 0.05}, "homo_lumo_gap_eV": {"r²SCAN+rVV10": 8.81, "HSE06-D3(BJ)": 9.0}}, {"state": "the path's start", "is": "a minimum", "energy_eV": -0.43, "lengths_Å": {"Si145–Si11": 3.69, "H146–Si10": 1.81, "Si145–H146": 1.56}, "stiff_vibrations_per_cm": [1777, 2240, 2272, 2288], "bonded_neighbours_Å": {"Si10": "H146 1.81, Si22 2.35, Si26 2.35, Si9 2.40", "Si11": "Si12 2.34, Si27 2.39, Si23 2.39", "Si145": "H148 1.47, H147 1.47, H149 1.48, H146 1.56", "H146": "Si145 1.56, Si10 1.81"}, "loewdin_charges_e": {"Si10": 0.24, "Si11": -0.17, "Si145": 0.66, "H146": -0.07, "mean of all atoms": 0.04}, "gap_eV": {"r²SCAN+rVV10": 0.61, "HSE06-D3(BJ)": 0.99}, "dipole_e_Å": -0.06}, {"state": "the saddle", "is": "a saddle", "energy_eV": -0.4, "lengths_Å": {"Si145–Si11": 3.09, "H146–Si10": 1.73, "Si145–H146": 1.65}, "angles_deg": {"H146–Si145–Si11": 152, "Si145–H146–Si10": 124}, "imaginary_wavenumber_per_cm": 87, "stiff_vibrations_per_cm": [1442, 2234, 2274, 2290], "bonded_neighbours_Å": {"Si10": "H146 1.73, Si22 2.36, Si26 2.36, Si9 2.42", "Si11": "Si12 2.37, Si27 2.39, Si23 2.39", "Si145": "H148 1.47, H147 1.47, H149 1.48, H146 1.65", "H146": "Si145 1.65, Si10 1.73"}, "loewdin_charges_e": {"Si10": 0.23, "Si11": -0.16, "Si145": 0.63, "H146": -0.09, "mean of all atoms": 0.04}, "gap_eV": {"r²SCAN+rVV10": 0.55, "HSE06-D3(BJ)": 0.93}, "dipole_e_Å": -0.1}, {"state": "the path's end", "is": "a minimum", "energy_eV": -2.07, "lengths_Å": {"Si145–Si11": 2.33, "H146–Si10": 1.49, "Si145–H146": 4.04}, "stiff_vibrations_per_cm": [2167, 2199, 2214, 2215], "bonded_neighbours_Å": {"Si10": "H146 1.49, Si22 2.36, Si26 2.36, Si9 2.40", "Si11": "Si145 2.33, Si23 2.36, Si27 2.36, Si12 2.38", "Si145": "H149 1.49, H147 1.49, H148 1.49, Si11 2.33", "H146": "Si10 1.49"}, "loewdin_charges_e": {"Si10": 0.16, "Si11": 0.04, "Si145": 0.42, "H146": -0.04, "mean of all atoms": 0.04}, "moments_muB": {"cell": 0.0, "Si12": -0.57, "Si9": 0.57}, "gap_eV": {"r²SCAN+rVV10": 0.6, "HSE06-D3(BJ)": 0.94}, "dipole_e_Å": -0.19}]}, "structures": {"about": "Positions in Å of the reacting groups and the atoms that hold them, with the vacuum along +z. The slab is periodic in its plane, so two bonded atoms may be printed a cell apart. The minima and saddles are r²SCAN+rVV10's.", "the path's start": "Si9 0.58 7.69 15.32; Si10 2.90 7.69 14.69; Si11 8.36 7.69 15.26; Si12 10.58 7.69 14.52; Si22 3.71 5.68 13.78; Si23 7.80 5.87 13.81; Si26 3.71 9.70 13.78; Si27 7.80 9.50 13.81; Si145 5.01 7.69 16.81; H146 3.51 7.69 16.39; H147 5.57 6.44 16.26; H148 5.57 8.93 16.26; H149 4.95 7.69 18.29", "the saddle": "Si9 0.61 7.69 15.36; Si10 2.97 7.69 14.78; Si11 8.29 7.69 15.24; Si12 10.57 7.69 14.57; Si22 3.71 5.69 13.76; Si23 7.79 5.87 13.77; Si26 3.71 9.68 13.76; Si27 7.79 9.50 13.77; Si145 5.45 7.69 16.44; H146 3.80 7.69 16.29; H147 5.68 6.40 15.77; H148 5.68 8.98 15.77; H149 5.61 7.69 17.90", "the path's end": "Si9 0.81 7.69 14.93; Si10 3.21 7.69 14.97; Si11 8.48 7.69 15.00; Si12 10.86 7.69 14.88; Si22 3.73 5.71 13.80; Si23 7.79 5.80 13.75; Si26 3.73 9.67 13.80; Si27 7.79 9.57 13.75; Si145 7.64 7.70 17.18; H146 3.68 7.69 16.39; H147 8.04 6.46 17.89; H148 6.15 7.78 17.15; H149 8.17 8.88 17.91"}, "notes_on_the_results": {"doubts": ["A further relaxation, which began with an unpaired electron on each lone dangling bond, lowered the path's end by 0.36 eV in r²SCAN+rVV10, and the values use that form. The way to it wasn't calculated, and any other state with two such bonds may be too high by about as much."]}, "run_times": ["relaxations with the learned potential PET-MAD and D3(BJ) (144 atoms): 34 s on 8 vCPUs (AMD EPYC).", "r²SCAN+rVV10 relaxation in our DFT code, with the learned potential PET-MAD choosing the steps, 7 runs (144 to 151 atoms): 44 to 372 s each on 16 vCPUs (AMD EPYC, Intel Xeon).", "r²SCAN+rVV10 single point in our DFT code, with a search for lower electronic states, 9 runs (144 to 149 atoms): 110 to 399 s each on 16 vCPUs (AMD EPYC).", "search for the step's paths with the learned potential PET-MAD and D3(BJ) (149 atoms): 2,814 s on 16 vCPUs (AMD EPYC).", "r²SCAN+rVV10 relaxation of a molecule in our DFT code, with the learned potential PET-MAD choosing the steps (5 atoms): 19 s on 8 vCPUs (AMD EPYC).", "r²SCAN+rVV10 single point of a molecule in our DFT code, with a search for lower electronic states, 2 runs (5 atoms): 20 to 27 s each on 8 vCPUs (AMD EPYC).", "r²SCAN+rVV10 search for saddles and their ends in our DFT code, with the learned potential PET-MAD choosing the steps (149 atoms): 878 s on 16 vCPUs (Intel Xeon).", "rev-vdW-DF2 single point of a molecule in our DFT code, with a search for lower electronic states (5 atoms): 10 s on 8 vCPUs (AMD EPYC).", "RPBE single point of a molecule in our DFT code, with a search for lower electronic states (5 atoms): 6 s on 8 vCPUs (AMD EPYC).", "HSE06-D3(BJ) single point of a molecule in our DFT code, with a search for lower electronic states (5 atoms): 15 s on 8 vCPUs (AMD EPYC).", "rev-vdW-DF2 single point in our DFT code, with a search for lower electronic states (144 atoms): 54 s on 16 vCPUs (AMD EPYC).", "RPBE single point in our DFT code, with a search for lower electronic states (144 atoms): 43 s on 16 vCPUs (AMD EPYC).", "HSE06-D3(BJ) single point in our DFT code, with a search for lower electronic states (144 atoms): 22 s on one H200.", "r²SCAN+rVV10 single point in our DFT code, with a search for lower electronic states (144 atoms): 258 s on 32 vCPUs (AMD EPYC).", "rev-vdW-DF2 single points on 3 structures in our DFT code, with a search for lower electronic states (149 atoms): 287 s on 16 vCPUs (AMD EPYC).", "RPBE single points on 3 structures in our DFT code, with a search for lower electronic states (149 atoms): 458 s on 16 vCPUs (AMD EPYC).", "HSE06-D3(BJ) single points on 3 structures in our DFT code, with a search for lower electronic states (149 atoms): 2,301 s on 16 vCPUs (AMD EPYC).", "r²SCAN+rVV10 single points on 3 structures in our DFT code, with a search for lower electronic states (149 atoms): 1,854 s on 32 vCPUs (AMD EPYC).", "r²SCAN+rVV10 force constants by finite differences in our DFT code, 4 runs (144 to 149 atoms): 545 to 3,820 s each on 16 vCPUs (AMD EPYC).", "r²SCAN+rVV10 force constants by finite differences in our DFT code (5 atoms): 48 s on 8 vCPUs (AMD EPYC)."]}